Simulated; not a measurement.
{"formula": "Al2GeO4F2", "space_group": "Pnma", "property": "surface energy and band edges", "of": {"face": "(1 1 0)", "termination": "half a plane of O, with Al at 0.33 Å, O at 0.49 Å, O at 0.60 Å, GeF2 at 1.23 Å, AlO at 1.35 Å, AlO at 1.79 Å, GeF2 at 1.91 Å, O at 2.54 Å, O at 2.65 Å, Al at 2.81 Å and 2 O at 3.12 Å beneath it as cut"}, "method": {"name": "r²SCAN on a slab, with HSE06 for the band edges that are marked so", "program": "dft", "known_error": "In our tests on ten faces, ionisation energies were on average 0.4 eV off in HSE06 and 0.8 in r²SCAN, and up to 1.1 and 1.7 too low (MgO), and seven faces' affinities 0.3 and 0.4 eV off on average, and up to 0.9 and 1.2; the surface energy is untested."}, "notes": ["The band edges are the crystal's own, and leave out the face's states in the gap.", "The cut leaves half of one plane on each side, and a face that ends in a whole plane can have very different values.", "The cut breaks 13.6 Al–O (1.87 to 1.90 Å) bonds per nm², for the two new faces together.", "The slab is bare and stoichiometric. A learned potential (PET-OMat) chose its cut and starting positions, from which r²SCAN relaxed it, with its middle held. A reconstruction may have been missed.", "The remaining notes are on the crystal's structure and ground state.", "The gap in r²SCAN is typically 20 to 30% too narrow, by our tests."], "values": {"surface_energy_J_per_m2": 1.29, "ionisation_energy_eV": 8.32, "electron_affinity_eV": 3.09, "ionisation_energy_hse06_eV": 9.21, "electron_affinity_hse06_eV": 2.74, "gap_at_face_eV": 4.55, "filled_surface_states_above_valence_top_eV": 0.68, "tensile_surface_stress_averaged_over_directions_N_per_m": 1.3, "outer_atoms_move_out_from_slab_middle_A": {"O": -0.13}}, "structure": {"cell": {"a": 8.988, "b": 8.529, "c": 4.758}, "sites": [["Al", "8d", 0.131, 0.082, 0.093], ["Ge", "4c", 0.4399, 0.25, 0.9003], ["O", "4c", 0.0345, 0.25, 0.2786], ["O", "4c", 0.2462, 0.25, 0.9563], ["O", "8d", 0.0088, 0.5838, 0.2063], ["F", "8d", 0.249, 0.5534, 0.8959]], "relaxed_in": "r²SCAN", "starting_structure": "a measured one from the Crystallography Open Database", "slab": {"atoms": 108, "thickness_A": 18.6, "surface_cell": {"a": 4.76, "b": 12.39, "gamma": 90.0}}}, "ground_state": {"method": "r²SCAN", "program": "dft", "energy_above_hull_meV_per_atom": 0, "magnetic_order": "none"}, "run_times": {"this_property": ["The learned potential PET-OMat, first guess at the structure, which DFT may not use (36 atoms): 8 s on 4 vCPUs (Intel Xeon).", "The learned potential PET-OMat, screening and relaxations of candidate slabs, 4 runs: from 2.0 min (at most 128 atoms, 1 face) to 13 min (at most 200 atoms, 6 faces) on 16 vCPUs (Intel Xeon), summing to 28 min.", "r²SCAN relaxation in a fixed cell, 8 runs (8 k-points, cell with vacuum): from 23 s (72 atoms, 5 steps) to 49 s (108 atoms, 5 steps) on 16 vCPUs (AMD EPYC), summing to 4.5 min.", "r²SCAN single point, 12 runs (cell with vacuum): from 10 s (72 atoms, 3 k-points) to 47 s (108 atoms, 15 k-points) on 16 vCPUs (AMD EPYC), summing to 4.3 min.", "r²SCAN single point, 3 runs (36 atoms): from 14 s (45 k-points) to 21 s (40 k-points) on 4 vCPUs (AMD EPYC), summing to 53 s.", "r²SCAN single point with band energies, 4 runs (108 atoms, bands at 22 k-points, cell with vacuum): from 58 s to 1.7 min (both of those: 15 k-points) on 16 vCPUs (AMD EPYC), summing to 5.0 min.", "r²SCAN single point with band energies, 2 runs (36 atoms, bands at 1 k-point): 15 s (16 k-points) and 19 s (45 k-points) on 4 vCPUs (AMD EPYC).", "HSE06 single point (36 atoms, 16 k-points): 24 s on 16 vCPUs (AMD EPYC).", "HSE06 single point, 4 runs (72 atoms, cell with vacuum): from 60 s to 91 s (both of those: 6 k-points) on 16 vCPUs (AMD EPYC), summing to 4.7 min.", "Together these used 13 vCPU-hours.", "These runs were for 4 cuts of its faces together."]}}